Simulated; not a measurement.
{"formula": "BaNb2O4", "space_group": "Pbcm", "property": "point defect", "of": {"defect": "interstitial H"}, "method": {"name": "HSE06 supercell at one k-point, with the atoms held where r²SCAN left them after a search in PBEsol, and corrected for its size", "program": "VASP 6.6.1, with our DFT code for the band gap and the permittivities, and pydefect 0.10.1 for the correction", "known_error": "Hydrogen's levels were 0.09 eV from measured ones on average in eight semiconductors."}, "notes": ["Charges from +1 to −1 were calculated, in a supercell of 112 atoms whose images lie 11.8 Å apart. There, at one mean-value k-point, away from Γ, VASP relaxed 13 defect structures with PBEsol, and then, with r²SCAN, the best at each charge that the defect held. A relaxation stops, often at its first step in the second functional, once it is predicted to gain under 4 meV more in the first or 8 meV in the second, and that gain is counted. One that runs out of steps may have up to 50 meV left. The size correction (after Kumagai and Oba) uses a static permittivity of 10.6 to 15.6 by axis.", "Only its likeliest places were calculated, so a lower one may have been missed. Only the nearest neighbours are listed, so longer bonds may be left out.", "A shallow level's depth isn't the hybrid's own, since the model takes its mass and permittivity from the study in r²SCAN."], "caution": "Some of these results are doubtful; see the notes after them.", "structure": {"cell": {"a": 5.12, "b": 13.248, "c": 5.907}, "sites": [["Ba", "4d", 0.2085, 0.0038, 0.25], ["Nb", "4c", 0.3481, 0.25, 0], ["Nb", "4d", 0.1533, 0.748, 0.25], ["O", "4d", 0.4815, 0.6519, 0.25], ["O", "4d", 0.4882, 0.8451, 0.25], ["O", "8e", 0.0127, 0.1513, 0.5045]], "relaxed_in": "r²SCAN", "starting_structure": "a guess, made by putting other elements into another crystal's structure, and relaxing or resizing it with learned potentials"}, "values": {"host_band_gap_eV": 1.46, "stable_charges": [0, -1], "transition_levels": [{"charges": "0/-1", "above_valence_band_eV": 0.04, "below_conduction_band_eV": 1.42, "kind": "shallow acceptor"}]}, "ground_state": {"method": "r²SCAN", "program": "our DFT code", "energy_above_hull_meV_per_atom": 44, "magnetic_order": "none"}, "notes_on_the_results": {"notes": ["VASP then ran HSE06 on three of the defect's structures and on the perfect cell, with the atoms held. Those are the states that were stable in r²SCAN or might become so, and the hybrid hasn't tested any other charge. The valence-band top is the perfect cell's highest level, moved by r²SCAN's step from its k-point to the true top, and the gap of 1.5 eV is HSE06's by our DFT code.", "As the Fermi level rises through the gap, the defect's charge goes from 0 to −1. (0/−1) is shallow: no deeper state of its hole was found, and a hydrogen-like model with a calculated band mass of 0.53 free-electron masses binds it by roughly 0.041 eV. No positive state was found to be stable in the gap (though the crossing (+1/−1) lies only 0.05 eV inside the valence band).", "Counting from the valence-band top, the study from r²SCAN's energies, in the same gap, has (0/−1) shallow, about 0.041 eV from the valence-band top by a hydrogen-like model.", "At a charge of −1, it has 4 Ba at 2.43 to 2.84 Å and 6 O at 2.43 to 2.95 Å.", "In HSE06 some of the charge is in a band at a charge of 0, so that state is left out.", "These further numbers aren't settled. A state at a charge of 0 isn't counted, since some of the charge is in a band. If it is counted, then by HSE06's own states, at +1, 0 and −1, (0/−1) lies 0.06 eV inside the valence band. The energy of so spread a hole depends on the cell. At its one k-point, the perfect crystal's highest filled level lies 0.39 eV below the valence-band top, and the hole gains up to 0.08 eV by exchange with itself.", "The remaining notes are on the crystal's structure and ground state.", "At its size, the gap in r²SCAN is typically 20 to 40% too narrow, by our tests, and can be under half the real one."]}, "run_times": {"this_property": ["Our DFT code, r²SCAN single point (28 atoms, 24 k-points): 14 s on 4 vCPUs (Intel Xeon).", "Our DFT code, HSE06 single point with band energies (28 atoms, 36 k-points, bands at 1 k-point): 2.5 min on 32 vCPUs (Intel Xeon).", "Our DFT code, HSE06 single point (28 atoms, 36 k-points): 2.1 min on 32 vCPUs (Intel Xeon).", "Our DFT code, r²SCAN single point with band energies (28 atoms, 64 k-points, bands at 4 k-points): 37 s on 4 vCPUs (Intel Xeon).", "Our DFT code, r²SCAN DFPT Γ-point phonons, permittivity and Born charges with their ground state (28 atoms, 60 k-points, further k-points of its own for the field's response): 2.8 min on 16 vCPUs (AMD EPYC).", "pydefect, finite-size charge corrections, 15 runs: 2 to 3 s each on 4 vCPUs, summing to 37 s.", "Its runs, timed or not, include those on the perfect crystal, and the semilocal search for the defect's structures."]}}